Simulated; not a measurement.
{"formula": "ZnRhPuO6", "space_group": "P-31c", "property": "band gap", "method": {"name": "HSE06, without phonons or spin–orbit coupling", "program": "dft", "known_error": "We have no test on such magnets, and in our tests on four magnetic dioxides of actinides HSE06 missed the measured gap by 0.3 eV on average."}, "notes": ["HSE06's band edges were sought on its k-mesh, at points where the ground state's bands lie at or near their edges, and where its own levels pointed to a narrower gap. So a place that symmetry doesn't fix is usually taken from those bands, and is only rough.", "Spin–orbit coupling, which is left out, splits a partly filled f shell, and may change this gap markedly.", "Coordinates of k are in the reciprocal axes of the conventional cell.", "The remaining notes are on the crystal's structure and ground state.", "A partly filled 5f shell has several states in r²SCAN, and a calculation can end in one that is up to 0.1 eV per atom above the lowest, with another gap and another ranking of the magnetic orders.", "r²SCAN puts the filled 5f levels of plutonium too high and the empty ones too low, so the real gap may be much wider than r²SCAN's, as it was by 1.5 to 2 eV in our tests of three dioxides.", "r²SCAN can choose the wrong magnetic order, or give one to a crystal that really has none."], "caution": "The crystal's structure or ground state is in some doubt; see the notes after the results.", "values": {"band_gap_eV": 1.68, "gap_type": "indirect", "valence_top_at": "near k = (0.34, 0.31, 0.39)", "conduction_bottom_at": "L", "least_direct_gap_eV": 1.82, "least_direct_gap_at": "near k = (0.34, 0.31, 0.39)", "band_gap_with_spin_orbit_eV": null}, "structure": {"cell": {"a": 5.1, "c": 9.225}, "sites": [["Zn", "2b", 0, 0, 0], ["Rh", "2c", "1/3", "2/3", 0.25], ["Pu", "2d", "2/3", "1/3", 0.25], ["O", "12i", 0.0031, 0.3399, 0.1294]], "relaxed_in": "r²SCAN", "starting_structure": "a calculated one from the Alexandria database"}, "ground_state": {"method": "r²SCAN", "program": "dft", "energy_above_hull_meV_per_atom": 107, "band_gap_eV": 0.75, "band_gap_with_spin_orbit_eV": 0.69, "magnetic_order": "antiferromagnetic", "kind_of_order_is_decided_in_this_method": false}, "notes_on_the_results": {"notes": ["HSE06 with spin–orbit coupling isn't set up here for magnets. The change that the coupling makes in r²SCAN would leave a gap of 1.62 eV, but what it does to this partly filled shell there needn't hold in HSE06.", "The remaining notes are on the crystal's structure and ground state.", "The ground state's moments on plutonium are the spins alone, without the orbital moments that spin–orbit coupling brings. The real moments on plutonium, and their order, may be quite different, or they may vanish.", "The magnetic order is undecided, since the lowest states are too close to rank with confidence."]}, "run_times": {"this_property": ["HSE06 single point with band energies, 2 runs (18 atoms, 48 k-points, bands at 4 k-points, spin-polarised): 2.4 to 5.0 min each on 16 vCPUs.", "PBEsol+U single point, 2 runs (18 atoms, 18 k-points, spin-polarised): 32 to 36 s each on 4 vCPUs (Intel Xeon).", "PBEsol+U search for the lowest filling of the orbitals (18 atoms, 18 k-points, spin-polarised, light settings): 75 s on 4 vCPUs (Intel Xeon).", "Together these used 2.1 vCPU-hours."]}}